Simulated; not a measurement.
{"formula": "KAl9O14", "space_group": "P2_1/c", "property": "refractive index and optical absorption", "method": {"name": "r²SCAN by independent particles, moved to HSE06's gap, without excitons, local fields, phonons or spin–orbit coupling", "program": "dft", "known_error": "In our tests on 54 crystals with direct gaps over 1.2 eV, it missed the refractive index measured below the gap by 3% on average, while Abbe numbers were about a quarter too high, and absorption near the edge was often only half the measured."}, "notes": ["The onsets share the error of HSE06's gap. In our tests on 19 crystals other than halides to which it gave over 6 eV, HSE06 missed the measured gap, mostly an edge of absorption, by 0.65 eV on average, and was usually too narrow.", "The remaining notes are on the crystal's structure and ground state.", "The gap in r²SCAN is typically 20 to 30% too narrow, by our tests."], "values": {"refractive_index_at_long_wavelengths": 1.63, "electronic_permittivity": 2.65, "refractive_index_at_589_nm": 1.64, "birefringence_at_long_wavelengths": 0.007, "birefringence_at_589_nm": 0.008, "abbe_number": 74, "onset_of_direct_absorption_at_1_per_μm_eV": 6.5, "onset_above_band_gap_eV": 0.44, "onset_of_direct_absorption_at_10_per_μm_eV": 7.62, "direct_absorption_at_589_nm_per_μm": 0, "efficiency_of_an_ideal_solar_cell_0.5_μm_thick_by_direct_absorption_percent": 0.0}, "structure": {"cell": {"a": 8.197, "b": 7.68, "c": 9.694, "beta": 121.76}, "sites": [["K", "2a", 0, 0, 0], ["Al", "2b", 0.5, 0, 0], ["Al", "4e", 0.1739, 0.0024, 0.6716], ["Al", "4e", 0.1762, 0.1884, 0.4075], ["Al", "4e", 0.2293, 0.6655, 0.8784], ["Al", "4e", 0.4345, 0.3233, 0.7785], ["O", "4e", 0.0794, 0.7073, 0.2101], ["O", "4e", 0.0959, 0.5628, 0.9492], ["O", "4e", 0.2455, 0.1027, 0.8744], ["O", "4e", 0.2541, 0.2059, 0.6147], ["O", "4e", 0.2941, 0.0415, 0.3323], ["O", "4e", 0.4067, 0.7133, 0.5385], ["O", "4e", 0.4275, 0.5831, 0.2888]], "relaxed_in": "r²SCAN", "starting_structure": "a measured one from the Crystallography Open Database"}, "ground_state": {"method": "r²SCAN", "program": "dft", "energy_above_hull_meV_per_atom": 16, "magnetic_order": "none"}, "notes_on_the_results": {"notes": ["Every transition is moved up by 1.06 eV, which makes the least direct gap 6.06 eV, as in HSE06. That is also its band gap, to within 0.02 eV.", "The transition across r²SCAN's least direct gap, at Γ, is forbidden or nearly so: its Kane energy 2|p|²/m is under 0.01 eV. The first transition at that point whose mean Kane energy is 1 eV or more lies 0.62 eV higher.", "Direct absorption that is under 1 per μm, but can still matter in a thick piece, begins at the least direct gap of 6.06 eV.", "Some polarisation reaches 1 per μm at 6.31 eV, and at 6.96 eV all of them do, a spread of 0.65 eV. The first polarisation lies at 17° from a and the last at 51° from c, 88° apart."]}, "run_times": {"this_property": ["HSE06 single point with band energies (48 atoms, 12 k-points, bands at 6 k-points): 47 s on 16 vCPUs (AMD EPYC).", "r²SCAN single point with independent-particle optics, 2 runs (48 atoms, 36 k-points): 17 s (1 k-point for the optics, 81 empty bands) and 5.1 min (122 empty bands) on 16 vCPUs (AMD EPYC).", "Together these used 99 vCPU-minutes."]}}